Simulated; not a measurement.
{"material": "amorphous Si₀.₈Hf₀.₂O₁.₇₁N₀.₁₉ on 3C-SiC", "family": "amorphous insulators on silicon, germanium and other cubic channels", "design": {"channel": "3C-SiC", "host": "Si", "guest": "Hf", "share": 0.2, "nitrogen": 0.1}, "what": "one cell of amorphous Si₀.₈Hf₀.₂O₁.₇₁N₀.₁₉", "formula": "Hf8N8O68Si32", "method": "Quenched from the melt with the learned potential PET-MAD, which also gave the vibrations, and relaxed with its cell in r²SCAN (our DFT code). The gap with vibrations is from one snapshot, so its difference from the gap at rest is noisy. A gap is at Γ. It passes over one filled level for every 20 anions, and up to as many empty ones that are spread over fewer than ten atoms. The optical permittivity is from r²SCAN in VASP.", "check_against_measurements": {"summary": "This method failed its check, against internal photoemission from one group on 12 channels and photoemission from seven groups on silicon. Between channels, a change in the insulator's conduction edge over the channel's valence edge was 0.68 eV off (root mean square), where 0.5 was allowed and predicting no change gives 0.70. A change of insulator was 0.69 eV off for electrons, against 0.64, and 0.87 for holes, against 0.92. Without silica, both were about twice as far off as predicting no change. Against internal photoemission, the conduction edges of insulators other than silica lay 0.5 eV too low on silicon, on average, and 0.5 eV too high on germanium. Barriers for holes were 0.7 eV too high on average, and Al₂O₃'s and HfO₂'s on silicon 0.9 to 2.3 eV too high. Nine of the alloy channels weren't compared, SiGe among them. The channel's gap, which the barrier for electrons subtracts, is unchecked, as are the density, the permittivity and the bonds.", "properties": {}}, "caveats": ["By our own rule, a cell is partly crystallised if its cations' strongest Bragg peak is over half a perfect crystal's. Glassy ones have 0.15 to 0.4 of it, and some lie between.", "The hybrid's gaps of these glasses can miss those of real films by about 2 eV either way. Silica's is 9.9 eV against a measured 8.9 (Afanas'ev and Stesmans, 2000)."], "quench_ps": 13.8, "partly_crystallised": false, "density_g_cm3": 3.492, "optical_permittivity_zz": 2.577, "gap_ev": {"r2scan": 4.225, "hse06": 5.174, "dielectric_dependent_pbe0": 7.17, "dielectric_dependent_pbe0_with_vibrations": 6.97}, "cations": {"Hf": {"anions_around": 5.25, "median_bond_angstrom": 2.032}, "Si": {"anions_around": 4.031, "median_bond_angstrom": 1.629}}, "largest_force_left_ev_angstrom": 0.049, "structure_from_learned_potential": {"lattice_angstrom": [[11.847, 0.0, 0.0], [0.0, 11.847, 0.0], [0.0, 0.0, 11.847]], "sites_fractional": [["N", 0.4979, 0.6475, 0.4977], ["O", 0.3397, 0.943, 0.8344], ["O", 0.6556, 0.6735, 0.6786], ["O", 0.847, 0.2625, 0.9142], ["Si", 0.1624, 0.6426, 0.9551], ["Si", 0.6606, 0.7792, 0.2166], ["Hf", 0.615, 0.2441, 0.508], ["Si", 0.7831, 0.4185, 0.1732], ["O", 0.4102, 0.2315, 0.8192], ["O", 0.1859, 0.5707, 0.6781], ["O", 0.2258, 0.9918, 0.3797], ["Si", 0.577, 0.264, 0.1314], ["O", 0.651, 0.3961, 0.6185], ["O", 0.9052, 0.7876, 0.9906], ["Hf", 0.7839, 0.1741, 0.7622], ["Si", 0.363, 0.6911, 0.797], ["Hf", 0.5436, 0.5726, 0.8724], ["O", 0.2436, 0.3383, 0.9273], ["O", 0.1384, 0.3921, 0.5543], ["Si", 0.1406, 0.7256, 0.1886], ["O", 0.2281, 0.5751, 0.4575], ["Si", 0.9207, 0.2619, 0.034], ["O", 0.7253, 0.2277, 0.3928], ["Si", 0.7622, 0.6425, 0.7606], ["O", 0.4295, 0.5882, 0.7358], ["O", 0.3335, 0.4463, 0.309], ["Si", 0.274, 0.2405, 0.8296], ["O", 0.86, 0.0359, 0.4375], ["O", 0.5368, 0.5181, 0.2558], ["O", 0.833, 0.3413, 0.7378], ["O", 0.741, 0.5899, 0.4725], ["O", 0.3712, 0.6618, 0.2991], ["O", 0.0158, 0.2118, 0.5697], ["Si", 0.1016, 0.2907, 0.6391], ["O", 0.6392, 0.9087, 0.1927], ["O", 0.5424, 0.4125, 0.8217], ["N", 0.0805, 0.6988, 0.8494], ["O", 0.1859, 0.7296, 0.0606], ["O", 0.7939, 0.7563, 0.1984], ["Si", 0.3137, 0.909, 0.3143], ["Si", 0.9421, 0.3527, 0.8381], ["Si", 0.7847, 0.4181, 0.633], ["O", 0.2085, 0.1447, 0.9088], ["Si", 0.8995, 0.7317, 0.1152], ["N", 0.8241, 0.8077, 0.504], ["O", 0.3478, 0.443, 0.5922], ["O", 0.8463, 0.3947, 0.5111], ["N", 0.5165, 0.3782, 0.4428], ["Si", 0.4623, 0.7193, 0.3838], ["O", 0.057, 0.0212, 0.2299], ["Si", 0.275, 0.5668, 0.3294], ["Si", 0.0371, 0.1577, 0.2002], ["Si", 0.908, 0.9225, 0.4914], ["O", 0.1005, 0.5335, 0.014], ["O", 0.1919, 0.8344, 0.267], ["O", 0.3737, 0.9552, 0.2045], ["O", 0.0097, 0.7619, 0.1914], ["O", 0.5404, 0.9644, 0.7458], ["Si", 0.5035, 0.9818, 0.6126], ["Hf", 0.6563, 0.7425, 0.5221], ["O", 0.9535, 0.5765, 0.4513], ["Si", 0.9666, 0.4981, 0.0251], ["O", 0.8259, 0.5428, 0.6762], ["Si", 0.2753, 0.928, 0.7164], ["O", 0.0208, 0.8889, 0.4133], ["O", 0.8179, 0.4557, 0.3002], ["O", 0.363, 0.9556, 0.6159], ["O", 0.9572, 0.9516, 0.6152], ["Si", 0.5787, 0.5635, 0.1348], ["O", 0.5978, 0.7521, 0.3397], ["N", 0.8677, 0.7325, 0.7594], ["O", 0.7059, 0.5166, 0.1176], ["Si", 0.4688, 0.4099, 0.3133], ["Si", 0.8389, 0.5089, 0.4227], ["O", 0.7048, 0.3071, 0.1594], ["O", 0.3978, 0.8426, 0.3955], ["Hf", 0.5013, 0.4974, 0.5756], ["O", 0.5013, 0.5365, 0.0273], ["N", 0.471, 0.7589, 0.8554], ["O", 0.5198, 0.9582, 0.9642], ["O", 0.9062, 0.5997, 0.0899], ["Si", 0.1399, 0.6921, 0.7169], ["Hf", 0.9147, 0.6845, 0.5771], ["Si", 0.1655, 0.2443, 0.0001], ["Hf", 0.8849, 0.1984, 0.4505], ["Si", 0.2261, 0.4943, 0.5691], ["Si", 0.1064, 0.9445, 0.3272], ["O", 0.9957, 0.9059, 0.8355], ["O", 0.5734, 0.8854, 0.5464], ["O", 0.1524, 0.9836, 0.7081], ["O", 0.578, 0.131, 0.1508], ["Si", 0.5301, 0.2831, 0.8656], ["O", 0.1712, 0.6077, 0.2482], ["O", 0.9381, 0.0998, 0.7708], ["Si", 0.955, 0.7789, 0.8602], ["O", 0.5882, 0.7009, 0.1325], ["N", 0.1436, 0.2186, 0.1332], ["O", 0.2158, 0.2413, 0.7039], ["O", 0.0651, 0.743, 0.6182], ["O", 0.4847, 0.3125, 0.2184], ["Hf", 0.5161, 0.9875, 0.1231], ["O", 0.2636, 0.7732, 0.7216], ["O", 0.5288, 0.1059, 0.5601], ["O", 0.0394, 0.3526, 0.7454], ["O", 0.7078, 0.595, 0.8745], ["Si", 0.4736, 0.9019, 0.8503], ["O", 0.0334, 0.2895, 0.9515], ["O", 0.9253, 0.1513, 0.1089], ["Si", 0.0128, 0.9914, 0.7315], ["O", 0.7596, 0.1872, 0.6025], ["O", 0.5386, 0.2865, 0.0025], ["O", 0.9278, 0.4764, 0.8943], ["O", 0.2818, 0.6261, 0.8899], ["O", 0.6301, 0.2015, 0.8182], ["O", 0.9843, 0.2109, 0.3158], ["N", 0.9055, 0.3883, 0.0998]]}, "structure_after_r2scan": {"lattice_angstrom": [[11.484, -0.106, 0.113], [-0.106, 12.315, 0.1], [0.113, 0.1, 11.86]], "sites_fractional": [["N", 0.4943, 0.6617, 0.4882], ["O", 0.3296, 0.9711, 0.8236], ["O", 0.6651, 0.6841, 0.6605], ["O", 0.8603, 0.2653, 0.9122], ["Si", 0.1672, 0.6477, 0.9654], ["Si", 0.6448, 0.7728, 0.1921], ["Hf", 0.6138, 0.2472, 0.506], ["Si", 0.7788, 0.4214, 0.1741], ["O", 0.4137, 0.1856, 0.8239], ["O", 0.2041, 0.5766, 0.6915], ["O", 0.2286, 0.9998, 0.3608], ["Si", 0.5699, 0.2536, 0.1437], ["O", 0.6497, 0.3971, 0.6178], ["O", 0.9005, 0.7761, 0.9933], ["Hf", 0.7979, 0.1798, 0.7623], ["Si", 0.3866, 0.7188, 0.8272], ["Hf", 0.523, 0.5119, 0.8672], ["O", 0.2689, 0.3156, 0.9255], ["O", 0.1711, 0.3973, 0.5721], ["Si", 0.1292, 0.7271, 0.2021], ["O", 0.2398, 0.576, 0.4692], ["Si", 0.9266, 0.2708, 0.0379], ["O", 0.731, 0.2309, 0.3937], ["Si", 0.7517, 0.6356, 0.7547], ["O", 0.447, 0.6162, 0.767], ["O", 0.3211, 0.4523, 0.308], ["Si", 0.2773, 0.2163, 0.8303], ["O", 0.8597, 0.0407, 0.4588], ["O", 0.5321, 0.5105, 0.2508], ["O", 0.8388, 0.3495, 0.7387], ["O", 0.706, 0.5672, 0.4623], ["O", 0.3662, 0.6624, 0.2922], ["O", 0.023, 0.2288, 0.5708], ["Si", 0.117, 0.2947, 0.6435], ["O", 0.6375, 0.8929, 0.1419], ["O", 0.5351, 0.3625, 0.8246], ["N", 0.0851, 0.6972, 0.8567], ["O", 0.175, 0.7273, 0.0739], ["O", 0.7789, 0.7383, 0.1916], ["Si", 0.3118, 0.9101, 0.3036], ["Si", 0.9484, 0.3618, 0.8398], ["Si", 0.7883, 0.4203, 0.6326], ["O", 0.1875, 0.1401, 0.909], ["Si", 0.895, 0.7219, 0.1176], ["N", 0.8231, 0.8046, 0.4925], ["O", 0.3849, 0.4717, 0.6082], ["O", 0.8489, 0.4007, 0.509], ["N", 0.5156, 0.3753, 0.4288], ["Si", 0.4538, 0.7266, 0.3744], ["O", 0.0467, 0.0218, 0.224], ["Si", 0.2693, 0.5705, 0.3358], ["Si", 0.0383, 0.1559, 0.2004], ["Si", 0.9019, 0.922, 0.4938], ["O", 0.1142, 0.5305, 0.0137], ["O", 0.1839, 0.8397, 0.2653], ["O", 0.3799, 0.9451, 0.1917], ["O", 0.9953, 0.7623, 0.2034], ["O", 0.5408, 0.9886, 0.7351], ["Si", 0.5021, 0.991, 0.6038], ["Hf", 0.6471, 0.7591, 0.5141], ["O", 0.9322, 0.5911, 0.4543], ["Si", 0.9751, 0.4977, 0.0268], ["O", 0.8224, 0.5447, 0.6683], ["Si", 0.2734, 0.9267, 0.7112], ["O", 0.0219, 0.9012, 0.4172], ["O", 0.8171, 0.4597, 0.2983], ["O", 0.3614, 0.954, 0.6061], ["O", 0.9429, 0.9246, 0.6239], ["Si", 0.5733, 0.5551, 0.128], ["O", 0.5861, 0.7679, 0.3204], ["N", 0.864, 0.7199, 0.7666], ["O", 0.707, 0.5168, 0.1114], ["Si", 0.4561, 0.4066, 0.3036], ["Si", 0.8262, 0.5108, 0.4222], ["O", 0.6948, 0.3141, 0.1644], ["O", 0.3851, 0.8418, 0.3902], ["Hf", 0.5369, 0.5055, 0.5311], ["O", 0.4936, 0.5117, 0.0283], ["N", 0.4744, 0.8104, 0.8724], ["O", 0.5076, 0.0154, 0.9535], ["O", 0.9208, 0.5966, 0.0948], ["Si", 0.1539, 0.693, 0.7256], ["Hf", 0.916, 0.6947, 0.583], ["Si", 0.171, 0.2407, 0.0015], ["Hf", 0.8893, 0.1984, 0.4565], ["Si", 0.2533, 0.5042, 0.586], ["Si", 0.1027, 0.9511, 0.3202], ["O", 0.9897, 0.8949, 0.8382], ["O", 0.576, 0.8986, 0.5397], ["O", 0.1452, 0.9735, 0.6965], ["O", 0.5772, 0.129, 0.1861], ["Si", 0.5314, 0.2396, 0.8753], ["O", 0.1555, 0.6154, 0.2686], ["O", 0.9366, 0.0855, 0.7612], ["Si", 0.9538, 0.7694, 0.8639], ["O", 0.5707, 0.6863, 0.1217], ["N", 0.1517, 0.2136, 0.1352], ["O", 0.2256, 0.2312, 0.7038], ["O", 0.075, 0.7356, 0.6249], ["O", 0.4651, 0.3111, 0.2116], ["Hf", 0.5215, 0.9997, 0.1133], ["O", 0.2725, 0.7816, 0.7339], ["O", 0.5255, 0.1099, 0.5447], ["O", 0.0529, 0.3495, 0.7525], ["O", 0.6831, 0.5676, 0.8517], ["Si", 0.4682, 0.9419, 0.8476], ["O", 0.0463, 0.3065, 0.9626], ["O", 0.9228, 0.1627, 0.112], ["Si", 0.0057, 0.9754, 0.7313], ["O", 0.7592, 0.2024, 0.6057], ["O", 0.5359, 0.2487, 0.0117], ["O", 0.9336, 0.4796, 0.8957], ["O", 0.2974, 0.6475, 0.913], ["O", 0.6449, 0.1752, 0.8317], ["O", 0.9899, 0.2026, 0.32], ["N", 0.9047, 0.3915, 0.1002]]}, "run_times": ["r²SCAN and HSE06 on the channel's crystal in our DFT code (8 atoms): 9 s on 16 vCPUs (AMD EPYC).", "melt, quench and vibrations of the glass with PET-MAD, 6 runs (116 atoms): 3,209 to 3,481 s each on 4 vCPUs (AMD EPYC).", "r²SCAN relaxation of the glass in our DFT code, 6 runs (116 atoms): 228 to 942 s each on 16 vCPUs (AMD EPYC, Intel Xeon).", "levels of the glass in our DFT code, once with HSE06 and twice with dielectric-dependent PBE0, 6 runs (116 atoms): 462 to 1,252 s each on 16 vCPUs (AMD EPYC, Intel Xeon).", "melt and quench of the insulator on the channel with PET-MAD, 10 runs (236 atoms): 994 to 2,784 s each on 16 vCPUs (AMD EPYC).", "r²SCAN relaxation of the stack in our DFT code, 10 runs (236 atoms): 103 to 239 s each on 16 vCPUs (AMD EPYC, Intel Xeon)."]}